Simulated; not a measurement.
{"material": "amorphous Si₅₉B₂₉Al₇Ba₅ oxide", "nominal_atomic_percent": {"Al": 2.53, "B": 10.47, "Ba": 1.81, "O": 63.9, "Si": 21.3}, "how_its_cells_were_made": "The learned potential PET-MAD-S 1.6 cooled 6 melts of about 100 atoms (starting temperature 4100 to 4500 K) at 110 to 120 K/ps, with its pressure corrected to DFT's, to 45% of their starting temperature, and then to 300 K in a few ps. VASP, in r²SCAN+rVV10 without spin, then relaxed each glass's atoms and volume at 0 K. Springs kept the hot anions from pairing. So fast a quench leaves more disorder than a real glass has, and the composition may really crystallise or unmix.", "caution": "Some of these results are doubtful; see the notes after them.", "cell": "Number 5 of 6. One cell's values scatter about the glass's.", "atoms_in_the_cell": {"Al": 2, "B": 10, "Ba": 2, "O": 62, "Si": 21}, "structure": {"method": "A learned potential's quench, last relaxed in r²SCAN+rVV10 by our DFT code.", "cubic_cell_side_angstrom": 11.343, "positions_angstrom": {"Al": [[1.24, 9.84, 7.65], [7.18, 0.44, 0.53]], "B": [[7.7, 6.27, 10.89], [4.14, 1.67, 10.2], [9.14, 5.94, 8.97], [11.01, 8.53, 5.85], [9.32, 1.96, 10.15], [0.18, 2.68, 7.28], [1.08, 4.85, 0.39], [3.23, 9.77, 2.42], [1.64, 6.3, 4.74], [9.33, 0.74, 3.86]], "Ba": [[3.21, 6.39, 7.69], [7.34, 7.86, 5.63]], "O": [[9.58, 10.79, 3.48], [7.96, 1.81, 10.66], [0.46, 3.46, 3.54], [1.24, 6.12, 5.88], [8.11, 1.29, 3.69], [9.83, 0.86, 9.61], [1.98, 6.61, 3.53], [1.37, 11.26, 0.61], [7.1, 5.18, 5.35], [5.23, 8.06, 7.06], [10.24, 5.28, 8.58], [6.54, 1.61, 1.61], [3.62, 11.01, 1.98], [11.18, 1.39, 7.39], [9.91, 3.18, 10.19], [5.51, 8.53, 0.81], [6.65, 0.5, 5.96], [4.35, 5.22, 5.43], [0.09, 3.31, 6.08], [5.94, 10.92, 11.06], [2.83, 4.27, 2.69], [0.61, 3.38, 8.4], [5.96, 3.06, 6.23], [6.35, 7.48, 3.0], [4.11, 6.54, 1.97], [5.67, 5.2, 7.64], [10.35, 1.47, 4.42], [8.09, 6.04, 8.08], [7.31, 3.63, 8.92], [6.61, 5.79, 10.2], [3.63, 1.35, 8.98], [4.64, 10.54, 7.98], [6.81, 1.05, 8.47], [8.66, 8.52, 2.46], [7.16, 3.67, 3.17], [3.2, 7.0, 10.17], [1.2, 8.72, 11.07], [7.61, 6.6, 0.85], [5.81, 8.76, 9.57], [2.16, 11.24, 7.32], [0.59, 5.0, 10.48], [8.97, 0.21, 7.2], [3.59, 9.62, 10.7], [4.17, 8.97, 3.04], [8.44, 6.02, 3.29], [0.95, 3.62, 0.98], [7.08, 9.84, 7.57], [10.8, 9.6, 1.46], [1.98, 9.27, 2.19], [8.48, 10.82, 1.07], [9.89, 8.08, 5.6], [9.4, 3.97, 4.58], [1.67, 5.9, 1.04], [4.14, 1.21, 6.34], [3.46, 1.5, 0.02], [2.13, 8.73, 8.61], [11.02, 10.25, 8.3], [5.36, 2.35, 10.26], [8.95, 6.31, 10.28], [0.82, 9.01, 6.12], [2.15, 1.74, 2.32], [5.51, 1.74, 4.02]], "Si": [[10.72, 3.03, 4.65], [5.52, 1.63, 5.63], [9.36, 9.96, 2.09], [1.61, 3.23, 2.42], [0.97, 9.71, 0.96], [6.81, 2.06, 3.09], [5.65, 4.65, 6.03], [6.85, 5.17, 8.71], [5.2, 9.5, 10.88], [11.03, 4.16, 9.45], [5.59, 9.24, 8.04], [8.03, 4.66, 4.09], [3.61, 0.4, 7.66], [2.66, 0.71, 1.17], [7.82, 7.16, 2.32], [2.71, 5.83, 2.27], [2.55, 8.42, 10.16], [4.99, 7.88, 2.18], [10.29, 0.29, 8.14], [6.77, 2.24, 9.53], [7.38, 0.07, 7.32]]}}, "density": {"method": "The volume that VASP's r²SCAN+rVV10 gave after the learned potential's quench.", "known_error": "It was 4% from the measured density (root mean square) in 45 oxide glasses and dense films.", "g_per_cm3": 2.3}, "thermal_conductivity": {"method": "Calculated by the harmonic theory of Allen and Feldman, in r²SCAN+rVV10 without spin, by our plane-wave PAW DFT code. That relaxed the cell's atoms again at its volume, to 0.003 eV/Å, and found its force constants by perturbation theory, at 500 eV and Γ. They were interpolated to 4×4×4 wavevectors, with the long-ranged forces of the Born charges. A mode's diffusivity sums its couplings to the others by the heat flux, and we gave that sum's delta function a Gaussian's standard deviation of 1.6 meV, which is four spacings of the lower half of the modes. The modes have Bose–Einstein statistics, and the structure is frozen at every temperature. Anharmonicity, the long free paths of sound waves, any electrons' heat and a film's interfaces are left out.", "known_error": "It usually reads low, and it failed its check on films. For about 55 bulk oxide glasses at room temperature, it gave a median 0.8 of the measured value, and 0.65 to 1.1 for eight in ten. About a quarter of those were measured as diffusivities, which we multiplied by our own heat capacities. For 19 oxide and nitride films the median was 0.8 too, but that range was 0.5 to 1.6, and it predicted the changes between one laboratory's films no better than assuming none. In–Zn and In–Ga–Zn oxides read 0.45 to 0.75, and no oxide of Hf or Zr could be checked. Other temperatures are nearly unchecked, and the cold values can be much lower still, as Si₃N₄'s was at 100 K.", "at_300_k_w_per_m_k": 0.662, "along_x_y_and_z_at_300_k_w_per_m_k": [0.743, 0.625, 0.619], "by_temperature_w_per_m_k": {"100 K": 0.364, "150 K": 0.479, "200 K": 0.559, "250 K": 0.618, "300 K": 0.662, "400 K": 0.725, "500 K": 0.766, "600 K": 0.793}}, "dielectric_response": {"method": "Perturbation theory in r²SCAN+rVV10 by our DFT code, on a shifted 2×2×2 mesh, with the ions' part from the harmonic modes at Γ. One soft mode can dominate that part in a cell.", "known_error": "These weren't themselves checked against measurements. In 356 oxide cells both constants were a median 2% above those of a method in VASP, whose static constant erred by about 25% against measured oxides. That one was 1.6 to 1.8 times too high for five of nine films with much La or Zr, and only 0.4 to 0.6 of the four highest measured constants, those of Nb₂O₅, SrTa₂O₆, LaLuO₃ and a bismuth borate.", "electronic_dielectric_constant": 2.17, "static_dielectric_constant": 4.31, "mean_born_charges_e": {"Al": 2.67, "B": 2.07, "Ba": 2.57, "O": -1.58, "Si": 3.17}}, "notes_on_the_results": {"caution": ["In this cell, as last relaxed in r²SCAN+rVV10 by our DFT code, boron has only two neighbours within 2 Å at 2 of 10 sites. The learned potential's fast quench often leaves such atoms, which a real glass needn't have. In r²SCAN+rVV10, cells with them typically have a harmonic mode at 1,800 to 2,100 cm⁻¹, which cells without them lack."]}, "run_times": ["r²SCAN+rVV10 relaxation, perturbation theory with a field and Allen–Feldman sums in our DFT code (97 atoms): 388 s on 16 vCPUs (AMD EPYC)."]}